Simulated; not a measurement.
{"formula": "CoPdSb6", "space_group": "C2/m", "property": "electric field gradients and quadrupole couplings", "method": {"name": "r²SCAN+rVV10", "program": "our DFT code", "known_error": "In our tests on 74 crystals, none a known magnet or with a U, 83 quadrupole couplings lay typically 10% from the measured ones, but small ones can be far off, and in four salts with nearly degenerate d orbitals Fe's Mössbauer splittings were mostly 1.6 to 3 times too large."}, "notes": ["The gradients are for atoms at rest. Vzz is the tensor's principal value of largest size. A coupling is the size of eQVzz/h, for the isotope's tabulated quadrupole moment Q (Stone, IAEA, INDC(NDS)-0833, 2021). A site's number counts its element's sites in the structure's order.", "Spin–orbit coupling is left out, which can move the gradients at and beside Sb. In our tests it moved some heavy elements' by next to nothing, and Bi's in Bi₂Se₃ by over half.", "The gradient at Pd is what is left of large parts that cancel. In our repeats of gradients over 0.3 × 10²¹ V/m² that passed our other checks, our DFT code's and VASP's sizes differed by over a quarter at 3 of 36 sites of Pd and 12 of 55 of Pt.", "The gradients are those of the magnetic state, whose order, uneven filling of the orbitals or slight distortion can give a site a gradient or an asymmetry that the structure's symmetry forbids. Where it makes a site's atoms differ, the largest is given. An NQR line leaves out the hyperfine field of that order, which would split it.", "The remaining notes are on the crystal's structure and ground state.", "r²SCAN puts the magnetic metals Cr, Fe and Co too low in energy beside many of their compounds, so one that has been made can seem unstable, most of all where that element is among its competing phases."], "caution": "Some of these results are doubtful; see the notes after them.", "values": {"sites": {"Co": {"Vzz_1e21_V_per_m2": -1.89, "asymmetry": 0.47, "isotope": "59Co", "quadrupole_coupling_size_MHz": 19.2, "highest_NQR_line_MHz": 4.01}, "Pd": {"Vzz_1e21_V_per_m2": -1.82, "asymmetry": 0.61, "isotope": "105Pd", "quadrupole_coupling_size_MHz": 29.1, "highest_NQR_line_MHz": 8.2}, "Sb1": {"Vzz_1e21_V_per_m2": 7.95, "asymmetry": 0.57, "Vzz_axis": "at 88° to its shortest bond (to Pd)", "isotope": "121Sb", "quadrupole_coupling_size_MHz": 104, "highest_NQR_line_MHz": 29.6}, "Sb2": {"Vzz_1e21_V_per_m2": -18.3, "asymmetry": 0.51, "Vzz_axis": "along b", "isotope": "121Sb", "quadrupole_coupling_size_MHz": 240, "highest_NQR_line_MHz": 68.9}, "Sb3": {"Vzz_1e21_V_per_m2": -14.0, "asymmetry": 0.6, "Vzz_axis": "towards a neighbouring Co", "isotope": "121Sb", "quadrupole_coupling_size_MHz": 184, "highest_NQR_line_MHz": 52.0}, "Sb4": {"Vzz_1e21_V_per_m2": -13.4, "asymmetry": 0.66, "Vzz_axis": "at 14° to its shortest bond (to Co)", "isotope": "121Sb", "quadrupole_coupling_size_MHz": 176, "highest_NQR_line_MHz": 49.3}}}, "structure": {"cell": {"a": 13.007, "b": 9.226, "c": 9.25, "beta": 134.69}, "sites": [["Co", "4e", 0.25, 0.25, 0], ["Pd", "4f", 0.25, 0.25, 0.5], ["Sb", "4i", 0.1512, 0, 0.3039], ["Sb", "4i", 0.1702, 0, 0.0114], ["Sb", "8j", 0.0089, 0.3437, 0.8481], ["Sb", "8j", 0.1559, 0.1611, 0.666]], "relaxed_in": "r²SCAN+rVV10", "starting_structure": "a calculated one from the Alexandria database"}, "ground_state": {"method": "r²SCAN+rVV10", "program": "our DFT code", "energy_above_hull_meV_per_atom": 31, "magnetic_order": "ferromagnetic", "kind_of_order_is_decided_in_this_method": false}, "notes_on_the_results": {"notes": ["By Löwdin's projections, Sb2's p orbital along the axis of Vzz holds 1.21 electrons, and the two across it 1.04 each on average; Sb3's p orbital along the axis of Vzz holds 1.18 electrons, and the two across it 1.05 each on average; Sb4's p orbital along the axis of Vzz holds 1.18 electrons, and the two across it 1.05 each on average. These counts move charge from anions to cations, so they compare only between sites with like neighbours, and to about 0.03 electron. In our tests an imbalance of under 0.2 electron followed the gradient poorly.", "At Co and Pd, a coarser mesh of k-points may change the gradient by up to a quarter, or by 0.04 × 10²¹ V/m² where it is small.", "The remaining notes are on the crystal's structure and ground state.", "The magnetic order is undecided, since the lowest states are too close to rank with confidence. DFT often gives a metal weak moments that the real one lacks, so this one's may not be real."]}, "run_times": {"this_property": ["Our DFT code, r²SCAN+rVV10 single point with electric field gradients, 2 runs (16 atoms, spin-polarised): 3.4 min (252 k-points) and 3.5 min (500 k-points) on 16 vCPUs.", "Our DFT code, r²SCAN+rVV10 single point (16 atoms, 252 k-points, spin-polarised): 1.9 min on 16 vCPUs (AMD EPYC).", "Together these used 2.4 vCPU-hours."]}}